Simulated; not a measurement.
{"formula": "Ba2HOBr", "space_group": "P3m1", "property": "band gap under pressure", "method": {"name": "r²SCAN+rVV10, from cells of slightly less and more volume with the shape and atoms relaxed, at 0 K", "program": "dft", "known_error": "In our tests of r²SCAN on nine mostly stiff crystals without moments, the gap's dE/d ln V was on average 1.0 eV from the measured one and its dE/dP 7 meV per GPa, though a soft crystal's error per GPa can be many times that."}, "notes": ["The remaining notes are on the crystal's structure and ground state.", "The gap in r²SCAN+rVV10 is typically 20 to 30% too narrow, by our tests."], "caution": "Some of these results are doubtful; see the notes after them.", "structure": {"cell": {"a": 4.363, "c": 7.858}, "sites": [["Ba", "1a", 0, 0, 0], ["Ba", "1b", "1/3", "2/3", 0.4078], ["O", "1a", 0, 0, 0.3088], ["H", "1b", "1/3", "2/3", 0.0596], ["Br", "1c", "2/3", "1/3", 0.7128]], "relaxed_in": "r²SCAN+rVV10", "starting_structure": "a guess, made by putting other elements into another crystal's structure, and relaxing or resizing it with learned potentials"}, "values": {"gap_slope_with_pressure_meV_per_GPa": 5.1, "gap_slope_with_log_volume_eV": -0.2, "least_direct_gap_slope_with_log_volume_eV": -0.09, "hydrostatic_bulk_modulus_GPa": 39.0}, "ground_state": {"method": "r²SCAN+rVV10", "program": "dft", "energy_above_hull_meV_per_atom": 17, "band_gap_eV": 3.67, "magnetic_order": "none"}, "notes_on_the_results": {"notes": ["With 2% less and more volume (steps of 0.02 in ln V), and the shape and atoms relaxed, the pressure changes by +0.82 and −0.74 GPa, which is a bulk modulus of 39.0 GPa. Each 1% of volume changes a by 0.33% and c by 0.34%.", "The r²SCAN+rVV10 gap changes by +4 meV when squeezed and by −5 meV when stretched, so dE/d ln V is −0.20 eV and dE/dP is 5.1 meV per GPa.", "The least direct gap changes by +1 meV when squeezed and by −2 meV when stretched, so its dE/d ln V is −0.09 eV and its dE/dP is 2.3 meV per GPa.", "A slope of under 1 eV in the volume is within the method's error, so even its sign is unsure."]}, "run_times": {"this_property": ["r²SCAN+rVV10 relaxation in a fixed cell, 5 runs (5 atoms, 375 k-points): from 4 s (2 steps) to 8 s (3 steps) on 16 vCPUs (Intel Xeon), summing to 28 s.", "r²SCAN+rVV10 single point with band energies, 3 runs (5 atoms, 81 k-points, bands at 49 k-points): 9 to 12 s each on 4 vCPUs (Intel Xeon), summing to 31 s.", "Together these used 9.5 vCPU-minutes."]}}